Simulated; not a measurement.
{"formula": "FeTe", "space_group": "P4/nmm", "property": "the elastic constants, and the bulk, shear and Young's moduli", "method": {"name": "small strains, starting from the crystal as relaxed in MS2", "program": "VASP 6.6.1", "run_in": "MS2", "as_run": ["VASP strained the relaxed crystal, in MS2."], "by_quantity": ["bulk modulus: MS2, Hill's mean"], "in_general": "The cell is strained slightly along each independent direction, its atoms are relaxed, and the elastic constants are read from the stresses, in the ground state's own method and magnetic order. The moduli are Hill's means for a dense polycrystal at 0 K. They say how a perfect crystal gives at first, and nothing of when it yields or breaks. Our DFT code, VASP or ABINIT gives the forces and stresses, and our own scripts fit the constants to them. Outside our DFT code they also relax the atoms, and they correct VASP's stress for its cutoff.", "caveats": ["The ground state's runs didn't search the filling of the open d or f shell, so a state of lower energy, perhaps with a gap, may have been missed.", "In our tests on magnetic metals, MS2's runs in VASP on one structure settled in states up to 0.17 eV per atom apart.", "Real crystals have extra Fe between the layers, as in Fe₁.₀₅Te. It is left out here."]}, "notes": ["VASP strained the relaxed crystal, in MS2."], "caution": "Some of these results are doubtful; see the notes after them.", "structure": {"origin_choice": 2, "cell": {"a": 3.561, "c": 7.11}, "sites": [["Fe", "2a", 0.75, 0.25, 0], ["Te", "2c", 0.25, 0.25, 0.2587]], "relaxed_in": "MS2", "starting_structure": "a calculated one from the Materials Project"}, "values": {"bulk_modulus_in_GPa": 25, "shear_modulus_in_GPa": 20, "Young's_modulus_in_GPa": 48}, "notes_on_the_results": {"notes": ["Elastic constants in GPa (atoms relaxed under strains of about 2%, x along a and y in the plane of a and b): C₁₁ = 108, C₁₂ = 48.2, C₁₃ = 6.4, C₃₃ = 11.8, C₄₄ = 10.3, C₆₆ = 61.4.", "A polycrystal, by Hill's mean: bulk modulus 25.1 GPa, shear modulus 20.4 GPa, Young's modulus 48.1 GPa, Poisson's ratio 0.18. The crystal is so anisotropic that the mean is only a rough guide, since Reuss's and Voigt's bounds put the bulk modulus between 11.5 and 38.8 GPa and the shear modulus between 13.3 and 27.5 GPa."]}, "run_times": {"this_calculation": ["The learned potential PET-OMat, finite-difference Hessian to precondition DFT's relaxation, 5 runs (4 atoms): 10 to 12 s each on 4 vCPUs (AMD EPYC), summing to 55 s.", "VASP, MS2 relaxation in a fixed cell for the elastic constants, 5 runs (4 atoms, 4,851 k-points, spin-polarised): from 11 min (2 steps) to 1.7 h (4 steps) on 32 vCPUs (AMD EPYC), summing to 4.5 h.", "Together these used 145 vCPU-hours."]}}